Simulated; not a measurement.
{"reaction": "InMe3(NHMe2) → InMe3 + HNMe2", "what": "Loss of NHMe2 from (dimethylamine)trimethylindium as a neutral molecule, in the gas", "ligands": {"Me": "methyl", "NHMe2": "dimethylamine"}, "about": "Each species is calculated as one uncharged molecule in vacuum, in its lowest form found, whatever its form in a real solid, liquid or vapour. Molecules are chosen to fill series, and some have never been made.", "series": ["Loss of NHMe2 from MMe3(NHMe2) as a neutral molecule, in the gas", "Loss of L from InMe3L as a neutral molecule, in the gas", "Loss of NHMe2 from In(NHMe2)Z3 as a neutral molecule, in the gas"], "method": {"program": "The DFT code, in Gaussian basis sets, with all electrons and scalar relativity (X2C).", "structures": "Shapes, conformers and spins were searched with the learned potential OrbMol-v2. The lowest few of each spin were then relaxed in PBE0-D3(BJ), which also gave the harmonic vibrations. That used x2c-TZVPPall on C and H, and the energies' basis on other atoms.", "energies": "Single points on those structures, each with a search for lower electronic states, in x2c-TZVPPall (quadruple zeta from K on) with added diffuse functions, and with no counterpoise correction. Open shells are unrestricted, and so is a singlet where that lowers it. Each species has the spin that is lowest in ωB97M-V, which is the main method. ωB97M(2) is a double hybrid.", "CCSD(T)": "On restricted Hartree–Fock orbitals, in x2c-TZVPPall, plus MP2's change on going to x2c-QZVPPall with added diffuse functions. Hf to Hg instead have cc-pwCVTZ-PP and cc-pwCVQZ-PP, with core potentials. The valence is correlated, with any shells just under it, and the rest is frozen. It isn't extrapolated to a complete basis.", "thermal_terms": "An ideal gas at 1 bar, of rigid rotors with PBE0-D3(BJ)'s unscaled harmonic vibrations. The entropy of modes under about 100 cm⁻¹ is damped by Grimme's formula. Only one conformer counts, so entropies and free energies of floppy molecules are rough. All the methods share these terms, and the spin–orbit shift.", "charges_and_bond_orders": "Intrinsic charges and spin populations come from the DFT code's own form of intrinsic atomic orbitals, and bond orders are Wiberg–Mayer indices in similar orbitals.", "spin_orbit_coupling": "Its shift is that of self-consistent two-component PBE0, in a triple-zeta basis with spin–orbit core potentials on heavy atoms. A light degenerate radical has its first-order lowering instead, and a free F, Cl or Br atom has its hydride's shift plus that lowering (an atom's from the DFT code's built-in PBE atom)."}, "check_against_measurements": "On 25 measured binding enthalpies of neutral ligands (mostly CO on transition metals, and amines and ethers on group 13), ωB97M-V is off by a mean of 13 kJ/mol (12%), and misses the marks that were set beforehand. Its changes between like molecules are 52% off, and 23 of the 27 clear ones have the right sign. The other methods' mean errors are PBE0-D3(BJ) 14% (a miss), r²SCAN-D4 17% (a miss), ωB97M(2) 27% (a miss), CCSD(T) 9.9% on 18. CCSD(T)'s leaves out 2 cases with a free Cu atom or opposed spins, withheld by a rule made after this check showed that such values can be far off.", "check_of_the_search": "Of 139 random reactions that were searched again, with 2.5 times the effort and other random starts, 0 of 263 species and 2 of 32 saddles came out over 4 kJ/mol lower. The largest fall in a barrier was 41 kJ/mol (13%). The reaction enthalpies moved by a mean of 0.1 kJ/mol (0.04%). That leaves out 1 whose repeat hadn't ended.", "products_less_reactants": {"enthalpy_at_298_K_kJ_per_mol": {"ωB97M-V": 78.3, "PBE0-D3(BJ)": 74.1, "r²SCAN-D4": 77.8, "ωB97M(2)": 80.4, "CCSD(T)": 81.9}, "agreement": "The 5 values agree on its sign. They span 8 kJ/mol, or 10% of ωB97M-V's.", "its_parts_kJ_per_mol": {"ωB97M-V electronic energy": 85.8, "spin–orbit shift": -0.2, "PBE0-D3(BJ) zero-point energy": -7.5, "heating to 298 K": 0.2}, "PBE0-D3(BJ)_entropy_at_298_K_J_per_mol_K": 162, "ωB97M-V_Gibbs_energy_at_1_bar_kJ_per_mol": {"298 K": 30, "500 K": -3, "700 K": -36}, "D3(BJ)_dispersion's_part_of_PBE0's_value_kJ_per_mol": 17.5}, "the_broken_bond_in_PBE0-D3(BJ)": {"ligand": "NHMe2", "distances_Å": {"In–N": 2.414}, "bond_order": 0.32, "relaxed_force_constant_N_per_m": 60, "ligand's_intrinsic_charge_e": 0.21, "ligand's_Bader_charge_e": 0.1, "electronic_energy_to_part_the_unrelaxed_fragments_kJ_per_mol": 90, "their_relaxation_afterwards_kJ_per_mol": {"the rest": -7, "the ligand": -1}}, "ceilings_on_the_rate": {"method": "A rough ceiling, as no path was searched: the equilibrium constant, times the rate at which the two products would rejoin if every collision of hard spheres 5 Å across did so, and at most kT/h. A barrier to rejoining, a change of spin or the need to line up makes the real rate lower, perhaps by powers of ten. It's the forward rate alone, in the high-pressure limit, so a small molecule at a reactor's pressure can be far slower, and a surface far faster. The rates aren't checked against measurements, and an error of 10 kJ/mol changes one 8-fold at 300 °C. The methods share their entropies, whose error can be tenfold too, and isn't in the spread.", "200 °C": {"log10_of_the_rate_per_s": {"ωB97M-V": 9.7, "PBE0-D3(BJ)": 10.2, "r²SCAN-D4": 9.8, "ωB97M(2)": 9.5, "CCSD(T)": 9.3}, "spread_across_methods_in_powers_of_ten": 0.9, "in_ωB97M-V": {"set_by": "the products' parting", "ΔH_kJ_per_mol": 76, "log10_of_the_prefactor_of_exp(−ΔH/RT)_per_s": 18.1}}, "300 °C": {"log10_of_the_rate_per_s": {"ωB97M-V": 11.2, "PBE0-D3(BJ)": 11.6, "r²SCAN-D4": 11.2, "ωB97M(2)": 11.0, "CCSD(T)": 10.8}, "spread_across_methods_in_powers_of_ten": 0.7, "in_ωB97M-V": {"set_by": "the products' parting", "ΔH_kJ_per_mol": 74, "log10_of_the_prefactor_of_exp(−ΔH/RT)_per_s": 17.9}}, "400 °C": {"log10_of_the_rate_per_s": {"ωB97M-V": 12.2, "PBE0-D3(BJ)": 12.5, "r²SCAN-D4": 12.2, "ωB97M(2)": 12.0, "CCSD(T)": 11.9}, "spread_across_methods_in_powers_of_ten": 0.6, "in_ωB97M-V": {"set_by": "the products' parting", "ΔH_kJ_per_mol": 73, "log10_of_the_prefactor_of_exp(−ΔH/RT)_per_s": 17.8}}}, "species": [{"species": "InMe3(NHMe2)", "name": "(dimethylamine)trimethylindium", "formula": "C5H16InN", "spin": "singlet", "starts_relaxed": {"by the learned potential": 40, "by DFT, until clearly higher": 2}, "in_PBE0-D3(BJ)": {"bonds_to_the_centre": [{"ligand": "Me", "count": 3, "distances_Å": {"In–C": 2.18}, "bond_order": 0.82, "relaxed_force_constant_N_per_m": 177, "ligand's_intrinsic_charge_e": -0.37}, {"ligand": "NHMe2", "count": 1, "distances_Å": {"In–N": 2.414}, "bond_order": 0.32, "relaxed_force_constant_N_per_m": 60, "ligand's_intrinsic_charge_e": 0.21}], "angles_degrees": {"C–In–C": [118, 119], "C–In–N": [96, 97]}, "centre's_charge_e": {"intrinsic": 0.91, "Bader": 1.28}, "dipole_moment_D": 3.96, "highest_filled_level_eV": -6.45, "orbital_gap_eV": 5.97, "zero_point_energy_kJ_per_mol": 526.9, "entropy_at_298_K_J_per_mol_K": 489, "strongest_harmonic_infrared_bands_[cm⁻¹,km/mol]": [[491, 95], [694, 103], [711, 97], [921, 111], [3023, 117]], "atoms_Å": "In 0.000 0.000 0.000; C 1.367 -0.401 -1.650; H 2.377 -0.046 -1.434; H 1.026 0.103 -2.556; H 1.416 -1.470 -1.871; C 0.392 1.701 1.305; H -0.273 1.705 2.171; H 1.425 1.705 1.660; H 0.233 2.635 0.762; C -2.026 -0.799 -0.117; H -2.017 -1.876 -0.302; H -2.572 -0.334 -0.941; H -2.588 -0.610 0.800; C 2.297 -1.603 1.640; N 0.850 -1.700 1.488; C 0.149 -1.661 2.767; H 2.697 -2.378 2.303; H 2.773 -1.682 0.663; H 2.543 -0.627 2.061; H 0.624 -2.566 1.014; H -0.921 -1.782 2.601; H 0.314 -0.688 3.230; H 0.498 -2.439 3.455"}}, {"species": "InMe3", "name": "trimethylindium (TMIn)", "formula": "C3H9In", "spin": "singlet", "starts_relaxed": {"by the learned potential": 16, "by DFT, until clearly higher": 1}, "in_PBE0-D3(BJ)": {"bonds_to_the_centre": [{"ligand": "Me", "count": 3, "distances_Å": {"In–C": 2.163}, "bond_order": 0.84, "relaxed_force_constant_N_per_m": 185, "ligand's_intrinsic_charge_e": -0.34}], "angles_degrees": {"C–In–C": [119, 120, 121]}, "centre's_charge_e": {"intrinsic": 1.01, "Bader": 1.24}, "dipole_moment_D": 0.01, "highest_filled_level_eV": -7.01, "orbital_gap_eV": 6.14, "zero_point_energy_kJ_per_mol": 276.3, "entropy_at_298_K_J_per_mol_K": 379, "strongest_harmonic_infrared_bands_[cm⁻¹,km/mol]": [[504, 98], [710, 58], [732, 129], [3048, 50], [3151, 37]], "atoms_Å": "In 0.000 0.000 0.000; C -2.082 -0.588 -0.001; H -2.201 -1.500 0.588; H -2.418 -0.807 -1.016; H -2.722 0.183 0.427; C 0.680 1.683 1.179; H -0.148 2.204 1.658; H 1.224 2.389 0.549; H 1.369 1.337 1.953; C 1.444 -1.121 -1.160; H 2.089 -1.691 -0.488; H 0.962 -1.818 -1.846; H 2.083 -0.446 -1.732"}}, {"species": "HNMe2", "name": "dimethylamine", "formula": "C2H7N", "smiles": "CNC", "spin": "singlet"}], "run_times": ["search over shapes, conformers and spins, with the learned potential OrbMol-v2, 3 runs (10 to 23 atoms): 16 to 224 s each on 4 vCPUs (AMD EPYC).", "PBE0-D3(BJ) relaxations and vibrations, in the DFT code (23 atoms): 213 s on 8 vCPUs (AMD EPYC).", "single points in four functionals, with PBE0's charges and bond orders, in the DFT code (23 atoms): 155 s on 8 vCPUs (AMD EPYC).", "PBE0-D3(BJ) relaxations and vibrations, in the DFT code, 2 runs (10 to 13 atoms): 17 to 58 s each on 4 vCPUs (AMD EPYC).", "single points in four functionals, with PBE0's charges and bond orders, in the DFT code, 2 runs (10 to 13 atoms): 28 to 92 s each on 4 vCPUs (AMD EPYC).", "PBE0 single points without and with spin–orbit coupling, in the DFT code (23 atoms): 16 s on 8 vCPUs (AMD EPYC).", "CCSD(T) in a triple-zeta basis, and MP2 in a quadruple-zeta one, in the DFT code (23 atoms): 339 s on 32 vCPUs (AMD EPYC).", "PBE0 single points without and with spin–orbit coupling, in the DFT code, 2 runs (10 to 13 atoms): 4 to 5 s each on 4 vCPUs (AMD EPYC).", "CCSD(T) in a triple-zeta basis, and MP2 in a quadruple-zeta one, in the DFT code (13 atoms): 23 s on 16 vCPUs (AMD EPYC).", "CCSD(T) in a triple-zeta basis, and MP2 in a quadruple-zeta one, in the DFT code (10 atoms): 11 s on 8 vCPUs (AMD EPYC).", "PBE0-D3(BJ) single points of the two unrelaxed fragments, in the DFT code (13 atoms): 9 s on 8 vCPUs (AMD EPYC)."]}